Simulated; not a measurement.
{"formula": "Cs2SnSe3", "space_group": "C2/m", "property": "band gap under pressure", "method": {"name": "r²SCAN+rVV10, from cells of slightly less and more volume with the shape and atoms relaxed, at 0 K", "program": "dft", "known_error": "In our tests of r²SCAN on nine mostly stiff crystals without moments, the gap's dE/d ln V was on average 1.0 eV from the measured one and its dE/dP 7 meV per GPa, though a soft crystal's error per GPa can be many times that."}, "notes": ["The slopes leave out spin–orbit coupling, which can change them.", "The remaining notes are on the crystal's structure and ground state.", "The gap in r²SCAN+rVV10 is typically 20 to 30% too narrow, by our tests."], "caution": "Some of these results are doubtful; see the notes after them.", "structure": {"cell": {"a": 14.515, "b": 7.469, "c": 10.479, "beta": 123.91}, "sites": [["Cs", "4i", 0.0863, 0, 0.3662], ["Cs", "4i", 0.3054, 0, 0.1792], ["Sn", "4i", 0.3794, 0, 0.8106], ["Se", "4g", 0, 0.2424, 0], ["Se", "4i", 0.1948, 0, 0.7707], ["Se", "4i", 0.3901, 0, 0.5834]], "relaxed_in": "r²SCAN+rVV10", "starting_structure": "a measured one from the Crystallography Open Database"}, "values": {"gap_slope_with_pressure_meV_per_GPa": 44.1, "gap_slope_with_log_volume_eV": -0.62, "least_direct_gap_slope_with_log_volume_eV": -0.62, "hydrostatic_bulk_modulus_GPa": 14.0}, "ground_state": {"method": "r²SCAN+rVV10", "program": "dft", "energy_above_hull_meV_per_atom": 0, "band_gap_eV": 2.23, "band_gap_with_spin_orbit_eV": 2.23, "magnetic_order": "none"}, "notes_on_the_results": {"notes": ["With 2% less and more volume (steps of 0.02 in ln V), and the shape and atoms relaxed, the pressure changes by +0.29 and −0.27 GPa, which is a bulk modulus of 14.0 GPa. Each 1% of volume changes a by 0.56%, b by 0.31% and c by 0.41%, and the angles too.", "The r²SCAN+rVV10 gap changes by +12 meV when squeezed and by −13 meV when stretched, so dE/d ln V is −0.62 eV and dE/dP is 44.1 meV per GPa.", "The gap stays direct, so the least direct gap has nearly the same slope.", "A slope of under 1 eV in the volume is within the method's error, so even its sign is unsure."]}, "run_times": {"this_property": ["r²SCAN+rVV10 relaxation in a fixed cell, 9 runs (12 atoms, 96 k-points): from 13 s (1 step) to 70 s (5 steps) on 16 vCPUs, summing to 4.7 min.", "r²SCAN+rVV10 single point with band energies, 3 runs (12 atoms, bands at 49 k-points): from 10 s (24 k-points) to 13 s (3×3×3 k-mesh) on 16 vCPUs (AMD EPYC), summing to 35 s.", "Together these used 84 vCPU-minutes."]}}